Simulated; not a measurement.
{"series": "V through openings in monolayer InSe", "what_changes": "the opening", "about": "These values are gathered from the members' own records, and the series may have further members that aren't given here. A pair of members is compared in the methods that have both. The methods disagree on it if two put it in opposite orders, each by more than any stated margin, and it's otherwise too close to tell if one is within that margin. Signs are counted likewise. A percentage is null where the mean size is within the margin. Agreement between methods doesn't show that they're right.", "quantities": [{"quantity": "the barrier for one neutral atom to pass through, from where it lands on the upper face (0 where it falls into the opening; a low one can hide a deep trap, as it leaves out the energy to get away), in eV", "methods_and_checks": ["Plane-wave PAW DFT in our DFT code, on a neutral, free-standing sheet. r²SCAN+rVV10 (in TaS₂ and NbS₂, rev-vdW-DF2) relaxed the minima and paths, which the learned potential PET-MAD-S 1.6 proposed, and the other functionals are single points at its structures. The barriers are unchecked, as we found no measured one for a metal's passage through a known opening. Against related measurements, mostly on supported sheets or bulk crystals, r²SCAN+rVV10 missed two of our marks. Taking a top under the free atom's energy plus 0.3 eV as passable, it gave 4 of 5 reported outcomes (3 of them inferred with DFT's help), but not the only one that was blocked, Au at bilayer silica. For K on graphene it gave a binding 46% (0.46 eV) stronger, and a height just over 7% lower, than those on graphite, against marks of 25% and 7%. It met our marks on 6 bond lengths in graphene's holes (1.2% off on average; 4 are EXAFS fits of N-doped carbon powders) and on adatoms' sites and magnetism (5 of 6 right, but not Co's site). The search can miss a lower path or minimum. A second one, with other random starts and twice the effort, moved 5 of 58 random cases' barriers by over 0.1 eV: one down by 0.4 eV (53%), and four up by 8 to 14%. Another learned potential led DFT to a barrier over 0.1 eV lower in 2 of 27 (by 4 to 5%), and to such a deeper minimum in 1 of 28 (by 7% of its binding). Cells about twice as large moved 10 barriers by 0.05 eV on average (1.5% of their mean, but 45% of the smallest), and their binding energies by up to 7%, though the cases that depend most on the k-mesh weren't among them. In 4 cases VASP, on the same structures, differed by up to 0.02 eV in the barrier (at most 8%) and up to 0.13 eV in the binding energy (29% of that one)."], "members": [{"member": "no defect", "note": "A trap lies on the path, out of which the atom has to climb about 1.3 eV in r²SCAN+rVV10, more than the barrier from above. The highest hop stays outside the sheet, on one face, so the crossing itself is easier than the barrier.", "r²SCAN+rVV10": 0.15, "HSE06+rVV10": 0.12, "rev-vdW-DF2": 0.2, "RPBE": 0.17}, {"member": "one Se vacancy in the upper face", "note": "A trap lies on the path, out of which the atom has to climb about 0.9 eV in r²SCAN+rVV10, more than the barrier from above. On the way from below the atom meets a trap, out of which it has to climb about 0.8 eV in r²SCAN+rVV10, more than the barrier from that side. In r²SCAN+rVV10 the opening holds the atom 2.4 eV more tightly than the perfect sheet does, so getting away costs more than passing.", "r²SCAN+rVV10": 0.69, "HSE06+rVV10": 0.76, "rev-vdW-DF2": 0.37, "RPBE": 0.5}], "agreement": {"margin": 0.1, "all methods": {"on_each_member's_sign": {"agree": 2, "disagree": 0}, "on_each_pair's_order": {"agree": 1, "disagree": 0}}, "HSE06+rVV10 against r²SCAN+rVV10": {"on_each_member's_sign": {"agree": 2, "disagree": 0}, "on_each_pair's_order": {"agree": 1, "disagree": 0}, "mean_difference": 0.02, "mean_absolute_difference_as_percent_of_the_mean_size": 11.9, "mean_absolute_difference_in_changes_between_members_as_percent_of_their_mean_size": 18.5}, "rev-vdW-DF2 against r²SCAN+rVV10": {"on_each_member's_sign": {"agree": 2, "disagree": 0}, "on_each_pair's_order": {"agree": 1, "disagree": 0}, "mean_difference": -0.135, "mean_absolute_difference_as_percent_of_the_mean_size": 44.0, "mean_absolute_difference_in_changes_between_members_as_percent_of_their_mean_size": 68.5}, "RPBE against r²SCAN+rVV10": {"on_each_member's_sign": {"agree": 2, "disagree": 0}, "on_each_pair's_order": {"agree": 1, "disagree": 0}, "mean_difference": -0.085, "mean_absolute_difference_as_percent_of_the_mean_size": 25.0, "mean_absolute_difference_in_changes_between_members_as_percent_of_their_mean_size": 38.9}}}, {"quantity": "the atom's binding energy in the deepest minimum that was found at the opening with the sheet's atoms in their places, from the free atom (positive where it binds), in eV", "methods_and_checks": ["Plane-wave PAW DFT in our DFT code, on a neutral, free-standing sheet. r²SCAN+rVV10 (in TaS₂ and NbS₂, rev-vdW-DF2) relaxed the minima and paths, which the learned potential PET-MAD-S 1.6 proposed, and the other functionals are single points at its structures. The barriers are unchecked, as we found no measured one for a metal's passage through a known opening. Against related measurements, mostly on supported sheets or bulk crystals, r²SCAN+rVV10 missed two of our marks. Taking a top under the free atom's energy plus 0.3 eV as passable, it gave 4 of 5 reported outcomes (3 of them inferred with DFT's help), but not the only one that was blocked, Au at bilayer silica. For K on graphene it gave a binding 46% (0.46 eV) stronger, and a height just over 7% lower, than those on graphite, against marks of 25% and 7%. It met our marks on 6 bond lengths in graphene's holes (1.2% off on average; 4 are EXAFS fits of N-doped carbon powders) and on adatoms' sites and magnetism (5 of 6 right, but not Co's site). The search can miss a lower path or minimum. A second one, with other random starts and twice the effort, moved 5 of 58 random cases' barriers by over 0.1 eV: one down by 0.4 eV (53%), and four up by 8 to 14%. Another learned potential led DFT to a barrier over 0.1 eV lower in 2 of 27 (by 4 to 5%), and to such a deeper minimum in 1 of 28 (by 7% of its binding). Cells about twice as large moved 10 barriers by 0.05 eV on average (1.5% of their mean, but 45% of the smallest), and their binding energies by up to 7%, though the cases that depend most on the k-mesh weren't among them. In 4 cases VASP, on the same structures, differed by up to 0.02 eV in the barrier (at most 8%) and up to 0.13 eV in the binding energy (29% of that one)."], "members": [{"member": "no defect", "r²SCAN+rVV10": 2.83, "HSE06+rVV10": 2.6, "rev-vdW-DF2": 2.96, "RPBE": 2.37}, {"member": "one Se vacancy in the upper face", "r²SCAN+rVV10": 3.9, "HSE06+rVV10": 3.61, "rev-vdW-DF2": 4.1, "RPBE": 3.48}], "agreement": {"margin": 0.1, "all methods": {"on_each_member's_sign": {"agree": 2, "disagree": 0}, "on_each_pair's_order": {"agree": 1, "disagree": 0}}, "HSE06+rVV10 against r²SCAN+rVV10": {"on_each_member's_sign": {"agree": 2, "disagree": 0}, "on_each_pair's_order": {"agree": 1, "disagree": 0}, "mean_difference": -0.26, "mean_absolute_difference_as_percent_of_the_mean_size": 7.7, "mean_absolute_difference_in_changes_between_members_as_percent_of_their_mean_size": 5.6}, "rev-vdW-DF2 against r²SCAN+rVV10": {"on_each_member's_sign": {"agree": 2, "disagree": 0}, "on_each_pair's_order": {"agree": 1, "disagree": 0}, "mean_difference": 0.165, "mean_absolute_difference_as_percent_of_the_mean_size": 4.9, "mean_absolute_difference_in_changes_between_members_as_percent_of_their_mean_size": 6.5}, "RPBE against r²SCAN+rVV10": {"on_each_member's_sign": {"agree": 2, "disagree": 0}, "on_each_pair's_order": {"agree": 1, "disagree": 0}, "mean_difference": -0.44, "mean_absolute_difference_as_percent_of_the_mean_size": 13.1, "mean_absolute_difference_in_changes_between_members_as_percent_of_their_mean_size": 3.7}}}]}